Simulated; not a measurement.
{"formula": "Sc3GaTe6", "space_group": "Cmc2_1", "property": "point defect", "of": {"defect": "Te vacancy", "site": ["Te", "8b", 0.1648, 0.039, 0.3017]}, "method": {"name": "r²SCAN+rVV10 supercell at one k-point, searched from several starting structures in PBEsol, corrected for its size, and set against HSE06's band edges", "program": "VASP 6.6.1, with our DFT code for the band edges and the permittivity, and pydefect 0.10.1 for the correction", "known_error": "Seven anion vacancies' levels were 0.6 eV from measured ones on average; formation energies were 0.5 eV off for Schottky and Frenkel pairs, nearly all in halides, and a like calculation of neutral oxygen vacancies was 0.8 eV off."}, "notes": ["Charges from +2 to 0 were calculated, in a supercell of 60 atoms whose images lie 11.5 Å apart. There, at one mean-value k-point, away from Γ, VASP relaxed eight defect structures with PBEsol, and then, with r²SCAN+rVV10, the best at each charge that the defect held. A relaxation stops, often at its first step in the second functional, once it is predicted to gain under 4 meV more in the first or 8 meV in the second, and that gain is counted. One that runs out of steps may have up to 50 meV left. The size correction (after Kumagai and Oba) uses a static permittivity of 18 to 20 by axis. Of three sites it is on the one that is lowest at a charge of +2, by 0.71 and 0.95 eV in PBEsol. Its other charges were started only there, and on another site its levels may differ. Of the four sites that Te has, only three were calculated.", "The remaining notes are on the crystal's structure and ground state.", "Without spin–orbit coupling, a narrow gap in r²SCAN+rVV10 of a compound of Sb, Te, Hg or Tl can be too wide as well as too narrow."], "caution": "Some of these results are doubtful; see the notes after them.", "values": {"host_band_gap_eV": 1.05, "stable_charges": [2, 1, 0], "further_charges_may_be_stable": true, "transition_levels": [{"charges": "+2/+1", "above_valence_band_eV": 0.94, "below_conduction_band_eV": 0.11, "kind": "shallow donor"}, {"charges": "+1/0", "above_valence_band_eV": 1.03, "below_conduction_band_eV": 0.03, "kind": "shallow donor"}], "formation_energy_with_fermi_level_at_valence_band_top_eV": {"+2": 0.25, "+1": 1.2, "0": 2.23}, "formation_energy_with_fermi_level_in_mid_gap_eV": 1.31, "growth_for_these_energies": {"favours_the_defect": "most", "chemical_potentials_from_elements_at_0_K_eV": {"Te": -0.32}, "in_equilibrium_with": ["the phases into which the crystal would decompose, in its place", "solid Sc₂Te₃ from the Materials Project", "solid GaTe from the Materials Project"]}, "opposite_growth": {"chemical_potentials_from_elements_at_0_K_eV": {"Te": -0.01}, "in_equilibrium_with": ["the phases into which the crystal would decompose, in its place", "solid Sc₂Te₃ from the Materials Project", "solid Ga₂Te₅ from the Materials Project"], "adds_to_formation_energy_eV": 0.3}}, "structure": {"cell": {"a": 11.577, "b": 14.314, "c": 6.951}, "sites": [["Sc", "4a", 0, 0.0924, 0], ["Sc", "8b", 0.1815, 0.4036, 0.11], ["Ga", "4a", 0, 0.2938, 0.6392], ["Te", "4a", 0, 0.2793, 0.267], ["Te", "4a", 0, 0.462, 0.7975], ["Te", "8b", 0.1648, 0.039, 0.3017], ["Te", "8b", 0.1721, 0.225, 0.8374]], "relaxed_in": "r²SCAN+rVV10", "starting_structure": "a calculated one from the Alexandria database"}, "ground_state": {"method": "r²SCAN+rVV10", "program": "our DFT code", "energy_above_hull_meV_per_atom": 108, "magnetic_order": "none"}, "notes_on_the_results": {"notes": ["Aligned by the mean electrostatic potential, HSE06's valence-band top lies 0.17 eV below r²SCAN+rVV10's, and its conduction-band bottom 0.23 eV above r²SCAN+rVV10's, whose gap is 0.65 eV with the supercell's settings. These values leave out spin–orbit coupling, which narrows the ground state's gap by 0.07 eV. Unless it is said below, a deep level stays put while those edges move, so its depth changes by that edge's shift.", "The level (+2/+1) is shallow: no deeper state of its electron was found by a search that began in PBEsol, and a hydrogen-like model with a calculated band mass of 0.68 free-electron masses binds it by roughly 0.11 eV. The level (+1/0) is shallow: no deeper state of its electron was found by a search that began in PBEsol, and a hydrogen-like model with a calculated band mass of 0.68 free-electron masses binds it by roughly 0.027 eV.", "At a charge of +2, its 4 nearest Sc (at first 2.90 to 3.01 Å away) move about 0.3 Å outwards.", "These energies put the crystal 108 meV per atom above its competing phases of other formulas, so it is taken as level with them, which narrows the chemical potentials' range or fixes them.", "No run was made at a negative charge, since the search stops where PBEsol shows no level of the defect's own for more electrons, so such a state isn't ruled out.", "No growth is in equilibrium with so unstable a crystal. Its own atoms' chemical potentials are on average 0.11 eV higher than those that are used, and one element's may be several times that, which would shift the formation energies, but not the levels."]}, "run_times": {"this_property": ["Our DFT code, r²SCAN single point, 2 runs (20 atoms): 39 s (16 k-points) and 1.7 min (64 k-points) on 4 vCPUs (Intel Xeon).", "Our DFT code, r²SCAN single point with band energies, 2 runs (20 atoms, 48 k-points): 62 s (bands at 20 k-points) and 2.0 min (bands at 67 k-points) on 16 vCPUs (AMD EPYC).", "Our DFT code, r²SCAN single point with band energies, 2 runs (20 atoms): 1.7 min (54 k-points, bands at 4 k-points) and 2.2 min (48 k-points, bands at 7 k-points) on 4 vCPUs (Intel Xeon).", "Our DFT code, HSE06 single point with band energies (20 atoms, 36 k-points, bands at 3 k-points): 5.1 min on 32 vCPUs (Intel Xeon).", "Our DFT code, r²SCAN DFPT Γ-point phonons, permittivity and Born charges with their ground state (20 atoms, 64 k-points, 240-point k-mesh for the field's response in a reduced basis): 1.9 h on 16 vCPUs (AMD EPYC).", "pydefect, finite-size charge corrections, 6 runs: 2 to 3 s each on 4 vCPUs (AMD EPYC), summing to 14 s.", "Its runs, timed or not, include those on the perfect crystal, and any on an element, but not those behind its hull of competing phases."]}}